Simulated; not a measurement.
{"formula": "Cs2NiPd3F12", "space_group": "C2/m", "property": "magnetic ground state among collinear orders", "method": {"name": "r²SCAN+U (U = 2.4 eV on Ni)", "program": "dft", "known_error": "On oxides and halides with a U in our tests, it told rightly whether a magnet has a net moment or is an antiferromagnet in 158 of 184, missed measured ordered moments by 0.3 μB on average, and gave an order to 10 of 11 that really have none. Its competing phases and elements may have used any of our builds. Put on one zero, their energies agreed within 0.13 meV per atom in nine of ten, but about one magnetic run in fifty ended in another state."}, "notes": ["The moments are spins alone, and a site's is that within a sphere whose radius is about 0.4 of its atom's shortest bond.", "A label such as Pd2 counts that element's sites, in the structure's order."], "caution": "Some of these results are doubtful; see the notes after them.", "values": {"magnetic_order": "antiferromagnetic", "kind_of_order_is_decided_in_this_method": false, "net_moment_μB_per_formula_unit": 0.0, "site_moments_μB": {"Ni": [1.72, -1.72], "Pd2": [0.55, -0.55], "Pd1": [1.33, -1.33], "F4": [0.06, -0.06], "F1": [0.1, -0.1]}, "list_of_orders": [{"order": "parallel spins", "energy_meV_per_magnetic_atom": 0}, {"order": "Ni opposed to Pd (spins opposed in all of the Ni–Pd pairs at 3.73 Å, none of the Pd–Pd pairs at 3.79 Å and none at 6.42 Å)", "energy_meV_per_magnetic_atom": 5.7}, {"order": "spins opposed in half of the Ni–Pd pairs at 3.73 Å, none of the Pd–Pd pairs at 3.79 Å and all at 6.42 Å", "energy_meV_per_magnetic_atom": 6.1}, {"order": "the ground state's order (spins opposed in 1/3 of the Ni–Pd pairs at 3.73 Å, 2/3 of the Pd–Pd pairs at 3.79 Å and 1/3 at 6.42 Å)", "energy_meV_per_magnetic_atom": 33}]}, "structure": {"cell": {"a": 12.679, "b": 7.924, "c": 7.316, "beta": 124.9}, "sites": [["Cs", "4i", 0.3727, 0, 0.6403], ["Ni", "2a", 0, 0, 0], ["Pd", "2c", 0, 0, 0.5], ["Pd", "4e", 0.25, 0.25, 0], ["F", "4i", 0.0841, 0, 0.3212], ["F", "4i", 0.3251, 0, 0.055], ["F", "8j", 0.1188, 0.1909, 0.0526], ["F", "8j", 0.1316, 0.2081, 0.6769]], "relaxed_in": "r²SCAN+U (U = 2.4 eV on Ni)", "starting_structure": "a calculated one from the Alexandria database"}, "ground_state": {"method": "r²SCAN+U", "program": "dft", "energy_above_hull_meV_per_atom": 22}, "notes_on_the_results": {"notes": ["By their coarse meshes of k-points, the list's energies can be several meV off.", "The crystal's relaxation began in space group R-3m with 18 atoms in the primitive cell, and didn't keep that symmetry.", "The magnetic order is undecided, since the lowest states are too close to rank with confidence. One of them has a net moment of 2.0 μB per formula unit, and the values are for another. Spins are parallel out to 3.66 Å, and opposed in half of the Ni–Pd2 pairs at 3.74 Å and in half of the Pd1–Pd2 pairs at 3.75 Å. The spins form (010) layers 2.0 Å apart, two up and two down. The pairs that F bridges at over 140° are Ni–F–Pd at 3.74 Å (140°), half opposed.", "This is the lowest state found from nine collinear starts. The list's distances and energies, per Ni or Pd atom, are from rougher runs with fewer k-points, on the structure relaxed from parallel spins. With the two compared states relaxed and with the full k-points, this state lies 53 meV per Ni or Pd atom below parallel spins. The list leaves out further states, from +24 up.", "This order ends lower than in the list, after a relaxation that strains the crystal by up to 4.4% and shifts atoms by up to 0.16 Å.", "The crystal has moments on Pd, which has no U, and in our tests on such compounds the gap in r²SCAN+U was typically a third of HSE06's."]}}